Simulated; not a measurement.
{"formula": "Ba2Ag2Au", "space_group": "Amm2", "property": "orbital make-up of the electronic states", "method": {"name": "r²SCAN, with Löwdin's projections of the states", "program": "our DFT code", "known_error": "In our tests on 61 crystals, our DFT code and VASP agreed within 0.05 eV on a centre and 1 point on a share nine times in ten, but another choice of orbitals often changes a share by 10 to 60% of itself, and typically moves a centre by 0.1 eV, or by 0.3 for an early metal's d and 0.7 for a metal's p."}, "notes": ["Our DFT code projects the states on free atoms' orbitals, made orthogonal by Löwdin's method, and our own script averages over energy, so counts and shares are approximate.", "A shell's centre is the mean energy of the middle 80% of its filled states, over all its element's atoms, and its marks are the means around their 10% and 90% points. Its count includes its share of the bonds, so a formally empty shell has one too.", "Energies are from the Fermi level, and states are counted down to −12 eV, or −17 for Ba 5p. A shell may have gaps between its marks, so its centre is a mean and needn't be a level. Weight in a distant band can pull a mark far out, and the centre too.", "Densities of states are of both spins, and are converged to about 5%, except beside narrow peaks and in dips. Those at the Fermi level are averaged over about 0.1 eV, so beside a steep edge they take in its tail.", "The rest of the states lies in shells that aren't named, such as most elements' outer s, or in no orbital, as between the atoms. Most metals' empty p shells aren't projected on, so their neighbours' counts and shares take in part of that weight.", "The empty d shell of Ba is projected on for the shares, and not for the counts.", "The d shell of Ba is wide enough to take in part of the neighbours' states, so its weight at the Fermi level can be too high.", "These states are calculated without spin–orbit coupling, which would split Au 5d and Ba 5p."], "values": {"filled_shells": {"Ba 5p": {"electrons_per_atom": 6.0, "centre_eV": -14.27, "lower_mark_eV": -14.6, "upper_mark_eV": -14.1}, "Ag 4d": {"electrons_per_atom": 9.9, "centre_eV": -4.83, "lower_mark_eV": -5.5, "upper_mark_eV": -4.1}, "Au 5d": {"electrons_per_atom": 9.8, "centre_eV": -4.57, "lower_mark_eV": -5.5, "upper_mark_eV": -3.9}}, "states_at_the_fermi_level_per_eV_per_atom": 0.52, "mean_states_per_eV_per_atom_in_ranges_from_the_fermi_level": {"−1.5 to 0 eV": 0.34, "−0.3 to 0 eV": 0.55, "0 to 0.3 eV": 0.53, "0 to 1.5 eV": 0.86}, "shares_at_the_fermi_level_percent": {"Ba 5d": 60, "Ag 4d": 2, "Au 5d": 2, "the rest": 36}, "states_at_the_fermi_level_per_eV_per_atom_of_its_element": {"Ba 5d": 0.79, "Ag 4d": 0.029, "Au 5d": 0.045}}, "structure": {"cell": {"a": 4.361, "b": 4.681, "c": 15.233}, "sites": [["Ba", "2a", 0, 0, 0], ["Ba", "2a", 0, 0, 0.2558], ["Ag", "2b", 0.5, 0, 0.4366], ["Ag", "2b", 0.5, 0, 0.6285], ["Au", "2b", 0.5, 0, 0.8226]], "relaxed_in": "r²SCAN", "starting_structure": "a calculated one from the Alexandria database"}, "ground_state": {"method": "r²SCAN", "program": "our DFT code", "energy_above_hull_meV_per_atom": 56, "magnetic_order": "none"}, "notes_on_the_results": {"notes": ["Within 1.5 eV of the Fermi level the density of states, per eV and atom and averaged over about 0.1 eV, is highest (1.14) at +1.35 eV. Within 1.5 eV of the Fermi level it is lowest (0.25) at −0.60 eV.", "The remaining notes are on the crystal's structure and ground state.", "Another structure of this formula, one from Alexandria in space group C2/m, lies 25 meV per atom below the crystal."]}, "run_times": {"this_property": ["Our DFT code, r²SCAN single point with density of states, 2 runs (5 atoms, 8×8×8 k-mesh, 15×15×15 k-mesh for the density of states): 27 to 59 s each on 16 vCPUs.", "Of these, the runs added for the analysis of the shells (methods run: r²SCAN) used 16 vCPU-minutes.", "Of these, the runs added for the analysis of the Fermi level (methods run: r²SCAN) used 7.2 vCPU-minutes.", "A calculation may also rest on runs that weren't added for it."]}}